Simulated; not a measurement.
{"formula": "YSc3C2Se2", "space_group": "P3m1", "property": "plasma frequency and Fermi velocity", "method": {"name": "r²SCAN", "program": "The DFT code and BoltzTraP2 26.3.1", "known_error": "In our tests on 28 metals, its plasma frequencies missed the measured ones by 13% in the median and were mostly too high, most of all in the magnets Fe and FeSn, at 1.7 and 2.6 times the measured."}, "notes": ["BoltzTraP2 interpolated the bands from 518 irreducible k-points. The sums over the Fermi surface are at 300 K, without spin–orbit coupling. The plasma frequency is Drude's, unscreened. All electrons are taken to have one mean free path λ, which isn't calculated. Correlations that make electrons heavier are left out."], "caution": "Some of these results are doubtful; see the notes after them.", "values": {"plasma_frequency_eV": 0.66, "rms_fermi_velocity_1e5_m_per_s": 2.88, "resistivity_times_mean_free_path_1e-16_ohm_m2": 342, "lowest_plasma_frequency_eV": 0.54, "highest_plasma_frequency_eV": 0.72, "resistivity_times_mean_free_path_along_best_axis_1e-16_ohm_m2": 299, "resistivity_times_mean_free_path_along_worst_axis_1e-16_ohm_m2": 481}, "structure": {"cell": {"a": 3.576, "c": 12.533}, "sites": [["Y", "1a", 0, 0, 0], ["Sc", "1a", 0, 0, 0.3099], ["Sc", "1b", "1/3", "2/3", 0.5009], ["Sc", "1b", "1/3", "2/3", 0.7957], ["C", "1c", "2/3", "1/3", 0.4058], ["C", "1c", "2/3", "1/3", 0.8923], ["Se", "1a", 0, 0, 0.6487], ["Se", "1b", "1/3", "2/3", 0.1636]], "relaxed_in": "r²SCAN", "starting_structure": "a calculated one from the Open Quantum Materials Database"}, "ground_state": {"method": "r²SCAN", "program": "dft", "energy_above_hull_meV_per_atom": 28, "magnetic_order": "none"}, "notes_on_the_results": {"notes": ["The plasma frequency is 0.72 eV in the ab plane and 0.54 along c, with a root mean square of 0.66. On their own k-mesh, these sums have 0.035 states per eV and atom at the Fermi level.", "The resistivity times λ is 299 × 10⁻¹⁶ Ω m² in the ab plane and 481 along c, with a harmonic mean of 342.", "In this method it has few carriers, whose number rests on a slight overlap of the bands, so these figures are only rough.", "The remaining notes are on the crystal's structure and ground state.", "The ground state's bands, in r²SCAN, touch or overlap only slightly, and that functional can close a real gap."]}, "run_times": {"this_property": ["r²SCAN single point with band energies (8 atoms, 450 k-points, bands at 77 k-points): 25 s on 4 vCPUs (AMD EPYC).", "r²SCAN single point with band energies, 4 runs (8 atoms, 450 k-points): from 12 s (bands at 182 k-points) to 20 s (bands at 518 k-points) on 16 vCPUs (AMD EPYC), summing to 68 s.", "BoltzTraP2, band interpolation and Boltzmann transport, 3 runs (8 atoms, 6 bands): from 3 s (77 irreducible k-points) to 4 s (518 irreducible k-points) on 4 vCPUs (AMD EPYC), summing to 11 s.", "Together these used 21 vCPU-minutes."]}}